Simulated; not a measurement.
{"material": "amorphous Sb₄₉Te₅₁", "family": "infrared chalcogenide glasses", "design": {"base": "Te", "second": "Sb", "second_percent": 49, "third": null, "third_percent": 0, "fourth": null, "fourth_percent": 0}, "nominal_atomic_percent": {"Sb": 49.0, "Te": 51.0}, "method": "One cell of this glass, which learned potentials quenched from the melt and DFT then relaxed. One cell's values scatter about the glass's. The melts were cooled under a load, which was chosen to bring six trial glasses near their measured densities. So fast a quench leaves more disorder than a real glass has, and the composition may really crystallise or unmix. VASP then calculated the cells in r²SCAN+rVV10 at one k-point, without spin. A cell counts as relaxed if no force is over 0.15 eV/Å. A learned potential proposes how the ions follow a strain or a field, and directions in which it slides are pinned. That can leave one cell's modulus a fifth too high. The moduli are Voigt's averages, an upper bound. Neighbours are counted within 0.4 Å of the sum of their covalent radii but not across four-membered rings, and their means are over the atoms. The mean bond length averages each kind of bond's median. The formation energy is from the elements' crystals and molecules, whose runs had their own cutoff and k-meshes, with no correction. The electrons' responses are plain r²SCAN's. The spectrum is of independent electrons on a finer mesh, with the empty bands raised by HSE06's shift. Tauc's line is fitted where α is 100,000 to 400,000 per cm. The index is at 1550 nm, from that spectrum alone. The index leaves out the defects' absorption, below the Tauc gap or under 0.25 eV in r²SCAN. A nearly gapless cell's index can be a fifth from the others'.", "check_against_measurements": {"summary": "Against measurements on chalcogenide films and glasses, this method's mean error, and its root-mean-square error in a change, were: density 3% low and 4% (32 cases, and 1 with no value); Young's modulus 14% low and 20% (32 cases); index 7% high and 11% (18 cases); dielectric constant κ 4% high and 24% (8 cases, and 2 with no value); Tauc gap 22% low and 29% (27 cases). Over amorphous materials of all sorts, they were 1% high and 2% for 50 bond lengths, and 1% high and 13% for 53 coordination numbers. Between like materials the Tauc gap did no better than predicting no change. There were too few cases to judge dielectric constant κ. No formation energy or thermal conductivity was compared.", "properties": {"density": {"bar": "met", "least_change_taken_as_resolved": "10%"}, "Young's modulus": {"bar": "missed, with an error in a change of 20%, against a bar of 13% and 44% for predicting no change", "least_change_taken_as_resolved": "22%"}, "refractive index": {"bar": "missed, with an error in a change of 11%, against a bar of 3.5% and 22% for predicting no change", "least_change_taken_as_resolved": "13%"}, "mean bond length": {"bar": "missed, with an error in a change of 2.7% among films, against a bar of 2% and 22% for predicting no change", "least_change_taken_as_resolved": "4%"}, "mean coordination number": {"bar": "missed, with an error in a change of 13% (15% among films), against a bar of 10% and 69% for predicting no change", "least_change_taken_as_resolved": "17%"}}, "failed": {"Tauc gap, between like materials": "an error in a change of 29%, against a bar of 9% and 24% for predicting no change"}}, "atoms_in_the_cell": {"Sb": 48, "Te": 50}, "density_g_per_cm3": 5.998, "youngs_modulus_gpa": 27.431, "mean_coordination": 2.776, "mean_bond_length_angstrom": 2.931, "formation_energy_ev_per_atom": 0.015, "bulk_modulus_gpa": 23.043, "shear_modulus_gpa": 10.537, "failures": [], "structure_from_the_learned_potential": {"cubic_cell_side_angstrom": 14.802, "positions_angstrom": {"Sb": [[13.19, 7.312, 11.844], [10.877, 6.172, 0.53], [13.293, 13.643, 9.74], [14.646, 0.447, 5.358], [10.266, 10.369, 14.192], [3.976, 0.154, 1.649], [3.836, 12.943, 4.074], [5.095, 2.499, 11.538], [5.059, 11.845, 13.991], [8.642, 0.763, 3.515], [6.157, 14.105, 9.134], [7.954, 6.428, 7.231], [14.529, 0.066, 13.507], [14.089, 9.792, 10.631], [3.386, 6.606, 10.34], [2.285, 10.987, 2.204], [6.751, 2.774, 0.462], [8.952, 1.332, 7.655], [12.225, 0.484, 11.862], [0.207, 5.531, 0.899], [4.626, 0.377, 5.793], [2.521, 1.994, 10.163], [9.232, 11.463, 9.37], [0.747, 11.049, 12.912], [13.027, 4.026, 6.849], [13.209, 5.821, 3.218], [9.677, 11.744, 6.448], [8.991, 8.501, 9.507], [6.682, 4.144, 5.743], [4.143, 10.631, 6.011], [10.458, 8.375, 11.961], [13.346, 2.945, 10.864], [6.515, 11.933, 3.285], [3.583, 8.109, 13.884], [5.225, 7.43, 3.545], [11.578, 7.04, 8.433], [7.909, 14.137, 12.837], [8.119, 4.743, 9.636], [9.74, 9.225, 3.741], [2.998, 3.938, 3.751], [13.463, 1.51, 1.059], [14.292, 11.731, 2.906], [6.579, 5.669, 0.447], [11.283, 14.262, 3.624], [6.428, 2.67, 8.398], [6.355, 8.815, 10.595], [14.423, 8.854, 5.919], [10.512, 1.916, 14.168]], "Te": [[5.664, 5.643, 11.792], [5.455, 2.417, 3.295], [12.959, 4.159, 14.289], [7.539, 13.673, 5.805], [11.088, 6.022, 5.839], [1.011, 13.247, 10.928], [1.116, 2.872, 1.501], [3.604, 10.236, 11.902], [12.8, 8.185, 14.605], [12.237, 9.674, 7.621], [4.17, 5.785, 5.703], [12.731, 2.246, 4.356], [9.379, 2.86, 5.266], [5.025, 14.294, 11.696], [11.856, 11.434, 11.325], [0.532, 14.435, 2.714], [14.353, 1.573, 8.587], [10.619, 3.318, 8.967], [7.873, 11.118, 12.727], [3.89, 5.847, 1.39], [2.502, 13.066, 14.727], [1.407, 8.28, 8.343], [10.212, 14.017, 0.006], [5.463, 7.628, 8.115], [14.131, 5.865, 8.946], [2.234, 2.071, 5.866], [0.053, 11.656, 5.743], [5.321, 9.973, 1.321], [1.273, 8.972, 0.482], [2.678, 4.415, 8.712], [3.448, 14.017, 8.075], [7.11, 9.571, 5.033], [8.11, 2.431, 12.616], [11.492, 13.908, 6.444], [1.0, 2.858, 12.364], [4.047, 2.424, 14.204], [2.547, 8.944, 4.395], [13.475, 12.327, 14.522], [9.175, 14.369, 10.246], [1.619, 6.425, 12.612], [9.449, 5.882, 12.894], [2.504, 10.846, 8.33], [9.676, 3.071, 1.808], [6.548, 14.057, 0.961], [8.896, 8.455, 1.102], [6.374, 11.232, 8.828], [7.656, 5.842, 3.147], [0.332, 5.428, 5.215], [13.088, 8.689, 3.178], [9.928, 11.782, 2.548]]}}, "structure_relaxed_by_dft": {"cubic_cell_side_angstrom": 15.014, "positions_angstrom": {"Sb": [[13.58, 7.358, 11.959], [11.106, 6.167, 0.379], [13.498, 13.742, 9.904], [14.945, 0.348, 5.349], [10.486, 10.443, 14.264], [3.969, 0.293, 1.633], [3.757, 13.347, 3.814], [5.27, 2.42, 11.798], [5.176, 12.112, 14.32], [8.878, 0.704, 3.467], [6.26, 14.356, 9.33], [8.045, 6.407, 7.594], [14.857, 0.141, 13.663], [14.416, 9.932, 10.865], [3.519, 6.561, 10.289], [2.295, 11.199, 2.089], [6.781, 2.908, 0.698], [9.048, 1.287, 7.56], [12.44, 0.346, 12.07], [0.122, 5.803, 0.672], [4.457, 0.325, 5.823], [2.775, 1.966, 10.302], [9.409, 11.785, 9.562], [0.894, 11.317, 13.034], [13.148, 3.74, 7.019], [13.448, 5.946, 3.196], [9.575, 11.954, 6.579], [9.187, 8.702, 9.638], [6.75, 4.411, 5.668], [3.073, 11.344, 6.211], [10.777, 8.446, 12.039], [13.507, 2.776, 10.873], [6.39, 12.045, 3.473], [3.558, 8.158, 14.024], [5.066, 8.07, 3.822], [11.676, 6.922, 8.434], [8.042, 14.368, 13.115], [7.936, 4.468, 9.768], [10.43, 9.2, 3.697], [2.903, 4.309, 3.807], [13.745, 1.778, 0.912], [14.527, 12.197, 2.562], [6.536, 5.85, 0.915], [11.51, 14.321, 3.731], [6.416, 2.536, 8.178], [6.667, 9.056, 10.908], [14.632, 9.045, 6.239], [10.712, 1.843, 14.494]], "Te": [[5.838, 5.398, 11.618], [5.519, 2.557, 3.338], [13.206, 4.258, 14.218], [7.625, 13.99, 5.929], [11.48, 5.907, 5.804], [1.063, 13.473, 11.02], [1.173, 3.195, 1.394], [3.659, 10.339, 12.157], [13.075, 8.185, 14.715], [12.267, 9.618, 7.773], [4.23, 6.049, 5.839], [12.885, 2.121, 4.546], [9.395, 2.89, 5.221], [5.078, 14.331, 11.885], [12.165, 11.564, 11.573], [0.579, 14.87, 2.601], [14.674, 1.413, 8.679], [10.952, 3.256, 8.901], [8.041, 11.239, 13.026], [3.784, 6.143, 1.569], [2.631, 13.414, 14.825], [1.267, 8.146, 8.603], [10.204, 14.188, 0.174], [5.691, 7.857, 8.374], [14.231, 5.872, 9.061], [2.141, 2.097, 5.844], [0.208, 11.806, 6.443], [5.528, 10.113, 1.406], [1.233, 9.158, 0.287], [2.744, 4.337, 8.752], [3.509, 13.921, 8.048], [6.263, 10.081, 5.569], [8.399, 2.374, 12.91], [11.648, 13.834, 6.531], [1.053, 2.74, 12.41], [4.196, 2.783, 14.355], [2.309, 9.186, 4.296], [13.658, 12.466, 14.865], [9.16, 14.641, 10.346], [1.758, 6.316, 12.726], [9.559, 6.073, 13.041], [3.18, 10.237, 8.806], [9.891, 3.062, 1.912], [6.534, 14.344, 0.896], [9.253, 8.532, 1.16], [6.58, 11.403, 9.116], [7.707, 6.292, 3.454], [0.493, 5.676, 5.04], [13.236, 8.883, 3.211], [10.034, 11.864, 2.834]]}}, "run_times": ["melt and quench on a learned NEP in LAMMPS, and an anneal on PET-MAD-S 1.6, 6 runs (98 to 102 atoms): 730 to 1,007 s each on 4 vCPUs (Intel Xeon).", "r²SCAN+rVV10 relaxation in VASP, 6 runs (98 to 102 atoms): 833 to 2,689 s each on 16 vCPUs (AMD EPYC).", "r²SCAN response to a field in VASP, 2 runs (98 to 102 atoms): 4,361 to 5,492 s each on 16 vCPUs (AMD EPYC, Intel Xeon).", "r²SCAN+rVV10 force constants in VASP, 2 runs (98 to 102 atoms): 529 to 730 s each on 16 vCPUs (Intel Xeon).", "r²SCAN+rVV10 elastic constants in VASP, 6 runs (98 to 102 atoms): 1,112 to 2,237 s each on 16 vCPUs (AMD EPYC, Intel Xeon).", "HSE06 levels in VASP, 4 runs (98 to 102 atoms): 227 to 250 s each on 16 vCPUs (AMD EPYC, Intel Xeon).", "r²SCAN optical spectrum in VASP, 4 runs (98 to 102 atoms): 512 to 1,030 s each on 16 vCPUs (AMD EPYC, Intel Xeon).", "r²SCAN response to a field in VASP, with no result, 2 runs: 115 to 117 s each on 16 vCPUs (AMD EPYC)."]}